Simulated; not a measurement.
{"formula": "Na2MoO2F4", "space_group": "P2_1/c", "property": "orbital make-up of the electronic states", "method": {"name": "r²SCAN, with Löwdin's projections of the states", "program": "our DFT code", "known_error": "In our tests on 61 crystals, our DFT code and VASP agreed within 0.05 eV on a centre and 1 point on a share nine times in ten, but another choice of orbitals often changes a share by 10 to 60% of itself, and typically moves a centre by 0.1 eV, or by 0.3 for an early metal's d and 0.7 for a metal's p."}, "notes": ["Our DFT code projects the states on free atoms' orbitals, made orthogonal by Löwdin's method, and our own script averages over energy, so counts and shares are approximate.", "A shell's centre is the mean energy of the middle 80% of its filled states, over all its element's atoms, and its marks are the means around their 10% and 90% points. Its count includes its share of the bonds, so a formally empty shell has one too.", "What a shell has below the lowest energy that is counted, as in the 2s bands of N, O and F, is left out, so its count can be short.", "Energies are from the valence-band top, and states are counted down to −12 eV. A shell may have gaps between its marks, so its centre is a mean and needn't be a level. Weight in a distant band can pull a mark far out, and the centre too.", "The shares of the highest filled and the lowest empty state are means over any states that are degenerate with them. Those within 0.3 eV can differ, since a flatter band nearby can outweigh that state.", "The rest of the states lies in shells that aren't named, such as most elements' outer s, or in no orbital, as between the atoms. Most metals' empty p shells aren't projected on, so their neighbours' counts and shares take in part of that weight.", "The remaining notes are on the crystal's structure and ground state.", "In a wide-gap oxide of Ti, V, Nb, Ta, Mo or W, the gap in r²SCAN is typically 0 to 15% below the measured edge of absorption, by our tests."], "values": {"filled_shells": {"Mo 4d": {"electrons_per_atom": 3.2, "centre_eV": -3.8, "lower_mark_eV": -4.8, "upper_mark_eV": -1.5}, "O 2p": {"electrons_per_atom": 4.6, "centre_eV": -1.65, "lower_mark_eV": -4.0, "upper_mark_eV": -0.2}, "F 2p": {"electrons_per_atom": 5.6, "centre_eV": -2.54, "lower_mark_eV": -4.4, "upper_mark_eV": -1.2}}, "shares_within_0.3_eV_of_the_valence_band_top_percent": {"O 2p": 87, "F 2p": 12, "the rest": 1}, "shares_within_0.3_eV_of_the_conduction_band_bottom_percent": {"Mo 4d": 61, "O 2p": 23, "F 2p": 11, "the rest": 5}, "shares_of_the_highest_filled_state_percent": {"O 2p": 88, "F 2p": 11, "the rest": 1}, "shares_of_the_lowest_empty_state_percent": {"Mo 4d": 62, "O 2p": 21, "F 2p": 11, "the rest": 6}}, "structure": {"cell": {"a": 5.483, "b": 5.68, "c": 16.327, "beta": 91.35}, "sites": [["Na", "4e", 0.2276, 0.2233, 0.119], ["Na", "4e", 0.2399, 0.7205, 0.7492], ["Mo", "4e", 0.2783, 0.2219, 0.3824], ["O", "4e", 0.1685, 0.2368, 0.4785], ["O", "4e", 0.4503, 0.6309, 0.6108], ["F", "4e", 0.0159, 0.5339, 0.1644], ["F", "4e", 0.0863, 0.0169, 0.8374], ["F", "4e", 0.3554, 0.172, 0.2563], ["F", "4e", 0.409, 0.5917, 0.8879]], "relaxed_in": "r²SCAN", "starting_structure": "a calculated one from the Materials Cloud three-dimensional crystals database, as copied in the data set Massive Atomic Diversity"}, "ground_state": {"method": "r²SCAN", "program": "our DFT code", "energy_above_hull_meV_per_atom": 0, "magnetic_order": "none"}, "run_times": {"this_property": ["Our DFT code, r²SCAN single point with density of states (36 atoms, 75 k-points, 400-point k-mesh for the density of states): 79 s on 16 vCPUs (AMD EPYC)."]}}